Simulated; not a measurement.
{"formula": "Sc6CrSb2", "space_group": "P-62m", "property": "orbital make-up of the electronic states", "method": {"name": "r²SCAN, with Löwdin's projections of the states", "program": "our DFT code", "known_error": "In our tests on 61 crystals, our DFT code and VASP agreed within 0.05 eV on a centre and 1 point on a share nine times in ten, but another choice of orbitals often changes a share by 10 to 60% of itself, and typically moves a centre by 0.1 eV, or by 0.3 for an early metal's d and 0.7 for a metal's p."}, "notes": ["Our DFT code projects the states on free atoms' orbitals, made orthogonal by Löwdin's method, and our own script averages over energy, so counts and shares are approximate.", "A shell's centre is the mean energy of the middle 80% of its filled states, over all its element's atoms, and its marks are the means around their 10% and 90% points. Its count includes its share of the bonds, so a formally empty shell has one too.", "Energies are from the Fermi level, and states are counted down to −17 eV. A shell may have gaps between its marks, so its centre is a mean and needn't be a level. Weight in a distant band can pull a mark far out, and the centre too.", "Densities of states are of both spins, and are converged to about 5%, except beside narrow peaks and in dips. Those at the Fermi level are averaged over about 0.1 eV, so beside a steep edge they take in its tail.", "The rest of the states lies in shells that aren't named, such as most elements' outer s, or in no orbital, as between the atoms. Most metals' empty p shells aren't projected on, so their neighbours' counts and shares take in part of that weight.", "The d shell of Sc is wide enough to take in part of the neighbours' states, so its weight in the filled states and at the Fermi level can be too high.", "These states are calculated without spin–orbit coupling, which would split Sb 5p.", "The remaining notes are on the crystal's structure and ground state.", "r²SCAN puts the magnetic metals Cr, Fe and Co too low in energy beside many of their compounds, so one that has been made can seem unstable, most of all where that element is among its competing phases.", "r²SCAN can give a metal moments that are too large, or that the real one lacks, and can choose the wrong order."], "structure": {"cell": {"a": 7.618, "c": 4.114}, "sites": [["Sc", "3f", 0.402, 0, 0], ["Sc", "3g", 0.762, 0, 0.5], ["Cr", "1a", 0, 0, 0], ["Sb", "2d", "1/3", "2/3", 0.5]], "relaxed_in": "r²SCAN", "starting_structure": "a calculated one from the Alexandria database"}, "values": {"filled_shells": {"Sc 3d": {"electrons_per_atom": 1.9, "centre_eV": -1.37, "lower_mark_eV": -3.9, "upper_mark_eV": -0.3}, "Cr 3d": {"electrons_per_atom": 5.1, "centre_eV": -1.72, "lower_mark_eV": -2.1, "upper_mark_eV": -0.8}, "Sb 5s": {"electrons_per_atom": 1.6, "centre_eV": -10.01, "lower_mark_eV": -10.5, "upper_mark_eV": -8.1}, "Sb 5p": {"electrons_per_atom": 4.1, "centre_eV": -3.24, "lower_mark_eV": -4.6, "upper_mark_eV": -1.6}}, "states_at_the_fermi_level_per_eV_per_atom": 0.28, "mean_states_per_eV_per_atom_in_ranges_from_the_fermi_level": {"−1.5 to 0 eV": 0.81, "−0.3 to 0 eV": 0.56, "0 to 0.3 eV": 0.35, "0 to 1.5 eV": 0.96}, "shares_at_the_fermi_level_percent": {"Sc 3d": 82, "Cr 3d": 4, "Sb 5p": 2, "the rest": 12}, "states_at_the_fermi_level_per_eV_per_atom_of_its_element": {"Sc 3d": 0.34, "Cr 3d": 0.11, "Sb 5s": 0.003, "Sb 5p": 0.027}}, "ground_state": {"method": "r²SCAN", "program": "our DFT code", "energy_above_hull_meV_per_atom": 7, "magnetic_order": "ferrimagnetic"}, "notes_on_the_results": {"notes": ["Within 1.5 eV of the Fermi level the density of states, per eV and atom and averaged over about 0.1 eV, is highest (1.44) at +0.90 eV. Within 1.5 eV of the Fermi level it is lowest (0.28) at the Fermi level."]}, "run_times": {"this_property": ["Our DFT code, r²SCAN single point with density of states (9 atoms, 324 k-points, 1,600-point k-mesh for the density of states, spin-polarised): 51 s on 16 vCPUs (AMD EPYC)."]}}